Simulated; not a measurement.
{"formula": "Sr2MgAs2", "space_group": "Cmc2_1", "property": "point defect", "of": {"defect": "La on Sr's site", "site": ["Sr", "4a", 0, 0.0366, 0]}, "method": {"name": "DD-RSH-CAM supercell at one k-point, with the atoms held where r²SCAN+rVV10 left them after a search in PBEsol, and corrected for its size", "program": "VASP 6.6.1, with our DFT code for the band gap and the permittivities, and pydefect 0.10.1 for the correction", "known_error": "Seventeen donors' levels were 0.19 eV from measured ones on average, but the six deeper than 0.1 eV were 0.4 off and the worst 1.7."}, "notes": ["Charges from +1 to −1 were calculated, in a supercell of 50 atoms whose images lie 11.6 Å apart. There, at one mean-value k-point, away from Γ, VASP relaxed twelve defect structures with PBEsol, and then, with r²SCAN+rVV10, the best at each charge that the defect held. A relaxation stops, often at its first step in the second functional, once it is predicted to gain under 4 meV more in the first or 8 meV in the second, and that gain is counted. One that runs out of steps may have up to 50 meV left. The size correction (after Kumagai and Oba) uses a static permittivity of 13.5 to 14.2 by axis. Of two sites it is on the one that is lowest at a charge of +1, by 0.14 eV in PBEsol. Its other charges were started only there, and on another site its levels may differ.", "Only the nearest neighbours are listed, so longer bonds may be left out.", "The remaining notes are on the crystal's structure and ground state.", "The gap in r²SCAN+rVV10 is typically 20 to 30% too narrow, by our tests."], "caution": "Some of these results are doubtful; see the notes after them.", "values": {"host_band_gap_eV": 2.04, "stable_charges": [1, 0], "further_charges_may_be_stable": true, "transition_levels": [{"charges": "+1/0", "above_valence_band_eV": 2.0, "below_conduction_band_eV": 0.04}]}, "structure": {"cell": {"a": 4.438, "b": 16.758, "c": 7.66}, "sites": [["Sr", "4a", 0, 0.0366, 0], ["Sr", "4a", 0, 0.2037, 0.3339], ["Mg", "4a", 0, 0.405, 0.1493], ["As", "4a", 0, 0.1713, 0.7329], ["As", "4a", 0, 0.44, 0.7966]], "relaxed_in": "r²SCAN+rVV10", "starting_structure": "a calculated one, made by putting other elements into a structure from the Materials Project or the Crystallography Open Database and relaxing it with the learned potential PET-OMat"}, "ground_state": {"method": "r²SCAN+rVV10", "program": "our DFT code", "energy_above_hull_meV_per_atom": 0, "magnetic_order": "none"}, "notes_on_the_results": {"notes": ["VASP then ran DD-RSH-CAM on two of the defect's structures and on the perfect cell, with the atoms held. Those are the states that were stable in r²SCAN or might become so, with any other spin that lay lowest in PBEsol but that neither of the two could hold, and the hybrid hasn't tested any other charge. The valence-band top is the perfect cell's highest level, moved by r²SCAN's step from its k-point to the true top, and the gap of 2.0 eV is DD-RSH-CAM's by our DFT code. DD-RSH-CAM's share of exact exchange falls from 100% at short range to 14% at long range, which is the inverse of the crystal's electronic permittivity, and is half way between at 0.4 Å.", "As the Fermi level rises through the gap, the defect's charge goes from +1 to 0. (+1/0) lies 2.00 eV above the valence-band top and 0.04 eV below the conduction-band bottom. No negative state was found to be stable in the gap.", "Counting from the valence-band top, the study from r²SCAN+rVV10's energies, in HSE06's gap of 1.8 eV, has (+1/0) shallow, about 0.026 eV from the conduction-band bottom by a hydrogen-like model.", "At a charge of +1, it has 5 As at 2.96 to 3.15 Å and 4 Mg at 3.34 to 3.65 Å, where Sr had 5 As at 3.05 to 3.20 Å and 4 Mg at 3.33 to 3.62 Å. At a charge of 0, with one unpaired electron and 49% of the atoms' spin on one La, it has 5 As at 2.98 to 3.18 Å and 4 Mg at 3.35 to 3.62 Å, where Sr had 5 As at 3.05 to 3.20 Å and 4 Mg at 3.33 to 3.62 Å.", "Where La has a partly filled d or f shell, its levels are less sure, since its structures and spins come from semilocal functionals, and a hybrid too can misplace such a shell. At a charge of −1 the extra electrons spread widely from each of the search's usual starting structures that settled in PBEsol, whose conduction band lies too low. So four distorted starting structures were relaxed again at a k-point where that band lies 0.23 eV higher. None gave a settled structure with those electrons localised in the gap. A DX centre isn't ruled out."]}, "run_times": {"this_property": ["Our DFT code, r²SCAN DFPT permittivity and Born charges with their ground state (10 atoms, 48 k-points, 162-point k-mesh for the density and further k-points of its own for the field's response): 80 s on 16 vCPUs (AMD EPYC).", "Our DFT code, RPA@r²SCAN dielectric matrix at one q-point with its ground state (10 atoms, 3 k-points, 1,188 empty bands, 150 eV screening cutoff): 39 s on 16 vCPUs (AMD EPYC).", "Our DFT code, DD-RSH-CAM single point (10 atoms, 45 k-points): 72 s on 16 vCPUs (AMD EPYC).", "Our DFT code, DD-RSH-CAM's screened stand-in single point with band energies (10 atoms, 45 k-points, bands at 3 k-points): 2.1 min on 16 vCPUs (AMD EPYC).", "Our DFT code, r²SCAN single point, 2 runs (10 atoms): 8 s (45 k-points) and 20 s (160 k-points) on 4 vCPUs (AMD EPYC).", "Our DFT code, r²SCAN single point with band energies, 3 runs (10 atoms): from 11 s (45 k-points, bands at 9 k-points) to 27 s (45 k-points, bands at 62 k-points) on 4 vCPUs (AMD EPYC), summing to 53 s.", "Our DFT code, HSE06 single point with band energies (10 atoms, 45 k-points, bands at 3 k-points): 84 s on 16 vCPUs (AMD EPYC).", "Our DFT code, r²SCAN DFPT Γ-point phonons, permittivity and Born charges with their ground state (10 atoms, 48 k-points, 324-point k-mesh for the density and further k-points of its own for the field's response): 1.7 min on 16 vCPUs (AMD EPYC).", "pydefect, finite-size charge corrections, 14 runs: 2 to 3 s each on 4 vCPUs (AMD EPYC), summing to 34 s.", "Its runs, timed or not, include those on the perfect crystal, and the semilocal search for the defect's structures."]}}